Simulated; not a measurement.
{"material": "amorphous SiO₂/largely crystalline HfO₂ with an oxide layer of 50% Al and 50% Ta, at 10.9×10¹⁴ cations/cm²", "family": "thinner and thicker dipole layers between amorphous silica and largely crystalline hafnia", "design": {"dopant": "Ta", "codopant": "Al", "share": 50, "cations": 12}, "added_cations_1e14_per_cm2": {"Al": 5.44, "Ta": 5.44}, "method": "Learned potentials made this structure. NEP89 quenched the two films, and PET-MAD relaxed them, and then, with every mass set to 25 u, melted the middle of the stack at 5000 K, held it at 3200 K for 4.5 ps, cooled it to 1400 K in 9 ps and then to 100 K, and relaxed it. r²SCAN at 500 eV (PAW, Γ point, dipole correction) then relaxed it for up to 12 steps, towards 0.12 eV/Å. Atoms tagged 0 stayed where the potentials put them, and those tagged 2 moved as one body. The undoped stacks' and crystalline oxides' values were calculated beforehand in the DFT code, with the same PAW files. A threshold shift is the vacuum step of a blank, which is the same stack with a layer of HfO₂, less this stack's. The blank's layer has as many cations as this one. What HSE06 adds to the blank is taken from a blank with eight. No cell was tested for whether bonds still join the silica to the hafnia.", "check_against_measurements": "At this dose the method failed its check. With La, Al and Y, mean shifts from the blank were 0.37 V off, where predicting no shift gives 0.29, though the three came out in the measured order. From the stack with no layer, which wasn't the check's zero, they were 0.20 V off. The measured values were interpolated or scaled from other doses, and the other elements and quantities are unchecked at this one. Measured with Al alone, in other stacks: +40 mV for each 10¹⁴/cm² (Suarez-Segovia et al., IEEE Electron Device Letters), and +0.12 V for 0.56 nm of its oxide (Zheng et al., IEEE Transactions on Electron Devices, 2022). Measured with Ta alone, in other stacks: about +0.1 V from a cap of unknown dose (Sato et al., VLSI Symposium 2008).", "limits": "There is no silicon channel, gate metal or fixed charge, and the layer was put at the interface by hand. The potentials have no explicit long-range electrostatics. PET-MAD's energies favour large dipoles more than r²SCAN's do, so it probably exaggerates differences between layers. The slab's free faces can set its gap. The melt's height is fixed by an assumed volume for each oxide, which the added thickness mostly repeats.", "note": "This is one small glass. Its step scatters from glass to glass by 0.6 to 1.2 V, depending on the layer, so only the mean of many is a prediction. A state's shares are as the DFT code divides it among the atoms, and another division would give other shares.", "zero_of_the_shifts": "The blank only adds HfO₂ to HfO₂, which should shift nothing, yet its vacuum step lies 0.41 ± 0.05 V from that of the stack with no layer, for an unknown cause. So the zero of these shifts is unsure by about that much, and those from the blank were mostly more negative than the measured ones.", "threshold_shift_of_all_cells_V": {"mean": 0.024, "standard_error": 0.073, "cells": 128, "mean_from_the_stack_with_no_layer": 0.434}, "r2SCAN": {"vacuum_step_hafnia_less_silica_eV": -1.368, "slab_gap_eV": 3.52, "highest_filled_state_shares": {"Si": 0.04, "O": 0.95, "Hf": 0.0, "Ta": 0.0, "Al": 0.01}, "lowest_empty_state_shares": {"Si": 0.01, "O": 0.34, "Hf": 0.05, "Ta": 0.59, "Al": 0.01}, "threshold_shift_V": -0.882, "largest_force_left_eV_per_angstrom": 0.088, "dopants": {"Al": {"effective_coordination_number": 4.06, "oxygen_bond_angstrom": 1.762, "share_of_its_oxygens_on_Si": 0.26, "share_of_its_oxygens_on_Hf": 0.47}, "Ta": {"effective_coordination_number": 4.92, "oxygen_bond_angstrom": 1.924, "share_of_its_oxygens_on_Si": 0.07, "share_of_its_oxygens_on_Hf": 0.71}}, "Si_O_Si_bridges": 44, "oxygens_on_one_Si": 8, "O_O_bonds": 0}, "structure_from_the_learned_potentials": {"cell_angstrom": [10.5, 10.5, 30.0], "elements": "Si O O O O Si Si O O O Si O Si O O Si Si O Si Si O O O O O O O Si O O Si O O O O O O O Si O Si Si O O Si O Si O O O O Si O O O O Si O O O Si O O Si O O Si O O Si Si Si O Hf Hf O O O O O O O O Hf O Hf O O O O O Hf O Hf O Hf O O O O O Hf Hf O O Hf Hf O O O O O Hf Hf O O O O Hf Hf O O O O Hf Hf O O O O Hf Hf O O Hf Hf O Hf Hf O O O Hf O Ta Ta O O Al O Ta Al O O O Ta O O O O O Al O Ta Al O O Ta O O O Al O O O O Al O O O", "tags": "000001011011011100101010101100101100001101100101011011011110000110100100221222121111112221212121122121112212111222111122122112111222222112212211111111111111111111111111111111111111", "positions_angstrom": [[2.89, 8.423, 5.64], [7.888, 6.806, 5.988], [8.286, 2.009, 6.967], [9.665, 8.575, 5.492], [4.387, 8.602, 5.065], [8.739, 2.667, 12.409], [6.776, 9.222, 8.522], [4.133, 3.413, 9.591], [8.433, 4.262, 12.515], [8.072, 8.752, 7.658], [1.069, 9.965, 11.846], [2.944, 7.003, 11.944], [1.938, 3.24, 6.707], [6.675, 10.045, 9.87], [6.324, 0.316, 20.161], [8.128, 6.521, 9.439], [1.843, 8.073, 8.181], [3.144, 2.26, 6.228], [10.034, 7.24, 11.801], [1.388, 6.0, 6.182], [6.088, 2.005, 10.355], [4.971, 0.527, 5.475], [2.72, 9.686, 11.893], [1.742, 9.541, 5.283], [7.476, 5.433, 10.444], [8.966, 5.626, 8.177], [9.308, 7.239, 10.358], [7.085, 5.103, 11.982], [0.643, 9.047, 7.64], [0.4, 2.81, 6.403], [0.205, 1.52, 10.056], [2.182, 4.626, 5.944], [4.772, 8.414, 10.676], [9.508, 2.472, 13.908], [7.006, 9.18, 5.23], [5.868, 2.868, 5.919], [1.496, 6.551, 7.713], [10.315, 5.756, 5.884], [3.223, 8.292, 11.036], [6.88, 7.57, 9.164], [8.16, 8.385, 6.063], [5.881, 2.474, 11.891], [7.298, 1.94, 12.563], [10.125, 0.452, 6.012], [8.85, 5.644, 6.553], [1.622, 2.265, 10.379], [0.329, 9.528, 6.102], [2.248, 8.224, 9.728], [4.987, 1.571, 7.979], [9.586, 2.193, 11.089], [0.477, 5.95, 11.882], [9.874, 1.693, 6.984], [0.484, 10.487, 10.458], [4.469, 2.082, 12.567], [2.157, 7.042, 5.205], [5.491, 10.183, 12.296], [6.136, 9.201, 11.204], [2.388, 4.703, 10.816], [0.453, 8.53, 12.064], [5.635, 9.435, 7.395], [4.702, 1.822, 6.386], [6.578, 3.609, 8.281], [3.113, 8.473, 7.257], [2.054, 5.644, 12.084], [0.651, 0.562, 12.948], [1.97, 3.516, 8.292], [2.539, 3.485, 9.795], [10.328, 1.296, 8.469], [8.047, 4.34, 6.089], [5.463, 2.687, 9.056], [7.188, 3.207, 6.811], [5.518, 9.542, 5.781], [3.46, 1.955, 23.108], [10.459, 0.485, 24.501], [1.26, 7.602, 17.626], [6.955, 1.954, 23.112], [5.205, 4.442, 24.877], [5.21, 6.883, 24.928], [8.138, 5.95, 17.922], [5.211, 9.692, 24.874], [10.343, 0.36, 15.92], [7.098, 4.292, 19.866], [0.141, 6.63, 19.069], [2.313, 0.264, 18.904], [4.035, 4.469, 18.792], [0.144, 5.206, 20.714], [10.456, 4.483, 22.92], [10.454, 7.206, 23.115], [10.465, 9.734, 22.916], [8.713, 2.878, 21.345], [1.712, 9.689, 24.872], [3.337, 7.35, 20.613], [3.457, 4.483, 22.922], [3.432, 3.977, 20.721], [10.458, 1.957, 23.114], [6.748, 5.797, 21.056], [3.253, 2.17, 19.42], [3.458, 7.204, 23.118], [8.706, 4.442, 24.876], [2.138, 5.674, 20.719], [6.962, 7.202, 23.109], [4.432, 2.602, 17.82], [8.796, 7.514, 19.198], [1.701, 8.286, 21.369], [1.712, 1.63, 24.924], [3.46, 0.484, 24.499], [4.256, 0.416, 13.538], [8.704, 6.887, 24.935], [8.914, 9.395, 18.253], [4.716, 5.744, 20.91], [3.757, 9.36, 19.529], [3.464, 9.729, 22.917], [6.958, 5.736, 24.504], [8.706, 3.072, 23.403], [9.138, 8.428, 21.044], [6.666, 6.208, 13.026], [5.082, 8.266, 21.274], [1.439, 0.626, 20.755], [6.957, 0.487, 24.503], [8.707, 8.322, 23.4], [3.675, 0.81, 17.309], [1.705, 4.439, 24.876], [8.712, 9.695, 24.868], [7.906, 6.949, 15.264], [8.216, 3.799, 18.084], [1.707, 8.32, 23.4], [10.173, 5.072, 15.042], [5.214, 3.011, 21.275], [8.549, 1.867, 18.967], [5.206, 1.635, 24.93], [5.207, 3.074, 23.402], [5.211, 8.32, 23.401], [1.702, 6.881, 24.93], [6.958, 9.732, 22.919], [10.453, 5.735, 24.506], [6.955, 2.258, 20.475], [0.507, 1.226, 18.423], [1.708, 3.072, 23.4], [3.455, 5.734, 24.508], [9.394, 0.45, 20.774], [8.706, 1.635, 24.93], [6.959, 4.48, 22.921], [10.413, 2.088, 20.28], [7.652, 0.592, 16.549], [3.837, 5.578, 17.251], [6.199, 10.038, 15.857], [3.946, 3.898, 16.365], [5.892, 9.276, 17.684], [1.473, 4.763, 15.06], [8.786, 6.024, 20.857], [9.234, 0.639, 17.562], [7.138, 5.977, 16.428], [1.338, 3.011, 15.267], [7.567, 4.292, 16.061], [7.321, 8.461, 11.928], [0.161, 9.587, 20.892], [7.036, 9.123, 14.555], [0.04, 7.626, 16.124], [2.091, 9.367, 17.154], [6.808, 7.527, 19.719], [10.047, 3.966, 19.283], [7.448, 7.684, 13.522], [2.113, 5.881, 16.37], [0.689, 1.39, 14.669], [9.053, 3.671, 15.268], [6.311, 2.615, 18.335], [2.25, 5.06, 13.557], [5.673, 9.212, 19.593], [1.424, 3.334, 21.188], [3.131, 6.963, 18.523], [2.459, 0.562, 14.742], [3.149, 10.154, 16.1], [4.384, 9.333, 15.216], [0.86, 9.114, 19.162], [5.47, 1.074, 15.009], [9.364, 2.724, 16.723], [9.609, 6.768, 14.965], [5.443, 6.308, 16.71], [9.235, 7.242, 13.249], [5.853, 4.076, 11.936]]}, "structure_after_r2SCAN": {"cell_angstrom": [10.5, 10.5, 30.0], "elements": "Si O O O O Si Si O O O Si O Si O O Si Si O Si Si O O O O O O O Si O O Si O O O O O O O Si O Si Si O O Si O Si O O O O Si O O O O Si O O O Si O O Si O O Si O O Si Si Si O Hf Hf O O O O O O O O Hf O Hf O O O O O Hf O Hf O Hf O O O O O Hf Hf O O Hf Hf O O O O O Hf Hf O O O O Hf Hf O O O O Hf Hf O O O O Hf Hf O O Hf Hf O Hf Hf O O O Hf O Ta Ta O O Al O Ta Al O O O Ta O O O O O Al O Ta Al O O Ta O O O Al O O O O Al O O O", "tags": "000001011011011100101010101100101100001101100101011011011110000110100100221222121111112221212121122121112212111222111122122112111222222112212211111111111111111111111111111111111111", "positions_angstrom": [[2.89, 8.423, 5.64], [7.888, 6.806, 5.988], [8.286, 2.009, 6.967], [9.665, 8.575, 5.492], [4.387, 8.602, 5.065], [8.731, 2.464, 12.335], [6.776, 9.222, 8.522], [4.15, 3.366, 9.604], [8.445, 4.059, 12.436], [8.072, 8.752, 7.658], [1.117, 9.867, 11.761], [2.964, 6.925, 11.967], [1.938, 3.24, 6.707], [6.691, 9.964, 9.912], [6.366, -0.292, 20.001], [8.127, 6.497, 9.425], [1.843, 8.073, 8.181], [3.144, 2.26, 6.228], [10.029, 7.183, 11.76], [1.388, 6.0, 6.182], [6.098, 1.889, 10.295], [4.971, 0.527, 5.475], [2.749, 9.566, 11.857], [1.742, 9.541, 5.283], [7.516, 5.382, 10.427], [8.966, 5.626, 8.177], [9.318, 7.229, 10.317], [7.109, 4.937, 11.925], [0.643, 9.047, 7.64], [0.4, 2.81, 6.403], [0.254, 1.438, 10.027], [2.182, 4.626, 5.944], [4.789, 8.292, 10.632], [9.509, 2.171, 13.79], [7.006, 9.18, 5.23], [5.868, 2.868, 5.919], [1.496, 6.551, 7.713], [10.315, 5.756, 5.884], [3.25, 8.182, 11.017], [6.879, 7.533, 9.134], [8.16, 8.385, 6.063], [5.888, 2.317, 11.84], [7.286, 1.753, 12.507], [10.125, 0.452, 6.012], [8.85, 5.644, 6.553], [1.644, 2.22, 10.37], [0.329, 9.528, 6.102], [2.247, 8.145, 9.733], [4.987, 1.571, 7.979], [9.576, 2.02, 11.019], [0.508, 5.924, 11.797], [9.874, 1.693, 6.984], [0.597, 10.394, 10.35], [4.491, 1.93, 12.54], [2.157, 7.042, 5.205], [5.507, 10.019, 12.315], [6.147, 9.053, 11.203], [2.404, 4.697, 10.729], [0.38, 8.509, 12.085], [5.635, 9.435, 7.395], [4.702, 1.822, 6.386], [6.578, 3.609, 8.281], [3.113, 8.473, 7.257], [2.063, 5.568, 12.026], [0.749, 0.534, 12.803], [1.97, 3.516, 8.292], [2.556, 3.439, 9.776], [10.328, 1.296, 8.469], [8.047, 4.34, 6.089], [5.48, 2.668, 9.052], [7.188, 3.207, 6.811], [5.518, 9.542, 5.781], [3.479, 1.302, 22.914], [10.478, -0.169, 24.307], [1.319, 7.034, 17.504], [6.974, 1.301, 22.918], [5.223, 3.788, 24.683], [5.229, 6.23, 24.734], [8.185, 5.383, 17.774], [5.23, 9.038, 24.68], [10.319, -0.149, 15.718], [7.14, 3.691, 19.684], [0.176, 6.05, 18.924], [2.375, -0.319, 18.744], [4.069, 3.874, 18.592], [0.17, 4.621, 20.544], [10.475, 3.829, 22.726], [10.473, 6.552, 22.921], [10.483, 9.08, 22.722], [8.729, 2.253, 21.157], [1.731, 9.035, 24.677], [3.373, 6.715, 20.464], [3.476, 3.83, 22.728], [3.463, 3.338, 20.516], [10.476, 1.304, 22.92], [6.78, 5.192, 20.874], [3.288, 1.592, 19.202], [3.476, 6.55, 22.924], [8.724, 3.789, 24.682], [2.176, 5.048, 20.541], [6.981, 6.548, 22.915], [4.466, 2.037, 17.562], [8.836, 6.95, 19.025], [1.72, 7.653, 21.176], [1.73, 0.977, 24.73], [3.479, -0.169, 24.305], [4.256, 0.272, 13.529], [8.722, 6.233, 24.741], [8.917, 8.832, 18.053], [4.754, 5.107, 20.733], [3.794, 8.78, 19.391], [3.482, 9.075, 22.723], [6.977, 5.082, 24.31], [8.725, 2.419, 23.209], [9.165, 7.841, 20.85], [6.646, 5.992, 12.998], [5.135, 7.618, 21.098], [1.476, 0.03, 20.584], [6.975, -0.167, 24.309], [8.726, 7.668, 23.206], [3.704, 0.221, 17.151], [1.724, 3.785, 24.682], [8.73, 9.042, 24.674], [7.912, 6.581, 15.206], [8.252, 3.25, 17.906], [1.726, 7.666, 23.206], [10.169, 4.713, 14.887], [5.236, 2.374, 21.082], [8.591, 1.315, 18.769], [5.224, 0.982, 24.736], [5.225, 2.421, 23.208], [5.229, 7.667, 23.207], [1.72, 6.227, 24.736], [6.977, 9.078, 22.725], [10.472, 5.081, 24.312], [6.979, 1.66, 20.267], [0.555, 0.653, 18.233], [1.727, 2.419, 23.206], [3.473, 5.08, 24.313], [9.435, -0.15, 20.551], [8.724, 0.981, 24.736], [6.978, 3.826, 22.727], [10.444, 1.5, 20.089], [7.666, 0.194, 16.453], [3.89, 5.025, 17.09], [6.168, 9.689, 15.799], [4.015, 3.389, 16.148], [5.894, 8.779, 17.52], [1.459, 4.422, 14.903], [8.805, 5.438, 20.69], [9.279, 0.06, 17.396], [7.17, 5.5, 16.294], [1.391, 2.684, 15.127], [7.577, 3.823, 15.891], [7.308, 8.26, 11.906], [0.205, 8.998, 20.716], [7.085, 8.844, 14.512], [0.067, 7.165, 16.043], [2.168, 8.773, 16.995], [6.84, 6.939, 19.512], [10.071, 3.388, 19.124], [7.451, 7.442, 13.486], [2.154, 5.4, 16.246], [0.662, 1.073, 14.61], [9.088, 3.3, 15.146], [6.314, 2.03, 18.145], [2.228, 4.866, 13.443], [5.704, 8.614, 19.435], [1.449, 2.709, 21.0], [3.178, 6.382, 18.403], [2.411, 0.187, 14.679], [3.117, 9.628, 15.908], [4.417, 9.004, 14.967], [0.878, 8.538, 18.977], [5.418, 0.823, 15.08], [9.476, 2.28, 16.527], [9.6, 6.409, 14.86], [5.486, 5.804, 16.614], [9.233, 7.036, 13.199], [5.879, 3.916, 11.835]]}, "run_times": ["melt and quench of 2 cells with the learned potential PET-MAD, 64 runs (180 atoms): 3,320 to 6,117 s each on 4 vCPUs (AMD EPYC, Intel Xeon).", "r²SCAN relaxation, 128 runs (180 atoms): 128 to 906 s each on 16 vCPUs (AMD EPYC, Intel Xeon).", "HSE06 single point, 4 runs (180 atoms): 454 to 671 s each on 16 vCPUs (AMD EPYC)."]}